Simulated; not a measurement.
{"formula": "PtO", "space_group": "P4_2/mmc", "property": "effective masses", "method": {"name": "HSE06 with spin–orbit coupling and without phonons, as the bare bands' conductivity masses, averaged over each edge's carriers at 300 K", "program": "dft"}, "notes": ["Coordinates of k are in the reciprocal axes of the conventional cell."], "caution": "Some of these results are doubtful; see the notes after them.", "values": {"electron_mass_mₑ": 1.1, "electron_mass_in_the_lightest_direction_mₑ": 0.86, "electron_mass_in_the_heaviest_direction_mₑ": 1.2, "electron_density_of_states_mass_mₑ": 3.1, "effective_density_of_conduction_states_at_300_K_per_cm3": 1.4e+20, "hole_mass_mₑ": 0.39, "hole_mass_in_the_lightest_direction_mₑ": 0.28, "hole_mass_in_the_heaviest_direction_mₑ": 2.3, "hole_density_of_states_mass_mₑ": 0.49, "effective_density_of_valence_states_at_300_K_per_cm3": 8.7e+18}, "structure": {"cell": {"a": 3.125, "c": 5.276}, "sites": [["Pt", "2c", 0, 0.5, 0], ["O", "2e", 0, 0, 0.25]], "relaxed_in": "r²SCAN", "starting_structure": "a calculated one from the Materials Project"}, "ground_state": {"method": "r²SCAN", "program": "dft", "energy_above_hull_meV_per_atom": 106, "magnetic_order": "none"}, "notes_on_the_results": {"notes": ["Electrons at 300 K, from the DFT code's levels in HSE06, with spin–orbit coupling. The sums are on a k-mesh of 25,920 points, which is filled where there are carriers. HSE06's levels were found at 229 distinct points, and give a gap of 0.97 eV. Of the electrons, 38% lie in four valleys near k = (0.32, 0, 0.5) and 62% in one valley at M, at the same level.", "Over all their valleys, the conductivity mass is 1.24 mₑ in the ab plane and 0.86 along c, with a harmonic mean of 1.08. The density-of-states mass is 3.10 mₑ, and so the complexity factor is 4.8, which is that mass over the conductivity mass's harmonic mean in all three directions, both unrounded, to the power 3/2. Among the calculated states within 0.1 eV of the edge and the valleys within 0.2 eV, the next band lies at least 1.00 eV higher at the same wavevector.", "HSE06 can misplace one valley against another by 0.1 eV. The assured values, the least that are left with any one moved that far, though none beyond 0.2 eV is moved towards the edge, are 1.67 mₑ for the density-of-states mass and 1.3 for the complexity factor. With such a move either way, of the farther valleys too, or with none, the conductivity mass is estimated at 0.53 to 1.42 mₑ in whichever direction is then lightest, and 0.70 to 2.45 in the heaviest.", "By our limits, HSE06 was made self-consistent on a thinned k-mesh here. In our tests such a mesh left light masses up to 7% off where the direct gap was under 0.8 eV.", "Holes at 300 K, from the DFT code's levels in HSE06, with spin–orbit coupling. The sums are on a k-mesh of 33,856 points, which is filled where there are carriers. HSE06's levels were found at 50 distinct points, and give a gap of 0.98 eV. The holes lie in one valley at M.", "Over all their valleys, the conductivity mass is 0.28 mₑ in the ab plane and 2.29 along c, with a harmonic mean of 0.39. The density-of-states mass is 0.49 mₑ, and so the complexity factor is 1.4, which is that mass over the conductivity mass's harmonic mean in all three directions, both unrounded, to the power 3/2. Among the calculated states within 0.1 eV of the edge, the next band lies at least 0.38 eV lower at the same wavevector.", "The remaining notes are on the crystal's structure and ground state.", "The ground state's bands, in r²SCAN, touch or overlap only slightly, and that functional can close a real gap.", "Spin–orbit coupling takes the ground state's density of states at the Fermi level from 0.12 to 0.10 per eV per atom."], "on_the_method": {"known_error": "We have no test on so narrow a gap, and in our tests on 15 crystals without moments and with gaps over 1 eV, HSE06's electron masses were typically 10% from the measured ones, while holes' are less sure."}}, "run_times": {"this_property": ["HSE06 single point with band energies (4 atoms, 405 k-points, bands at 7 k-points): 10 s on 16 vCPUs (AMD EPYC).", "r²SCAN single point with band energies, 2 runs (4 atoms, 128 k-points, bands at 60 k-points): 2 to 3 s each on 4 vCPUs (AMD EPYC).", "HSE06+SOC single point with band energies, 21 runs (4 atoms, 128 k-points): from 28 s (bands at 5 k-points) to 51 s (bands at 26 k-points) on 16 vCPUs, summing to 13 min.", "Together these used 3.5 vCPU-hours."]}}